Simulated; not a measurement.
{"formula": "Cs3SrNp2O9", "space_group": "P3m1", "property": "Bader charges", "method": {"name": "r²SCAN+U (U = 1 eV on Np), with Bader's analysis of the density", "program": "our DFT code", "known_error": "In our tests on over 100 crystals, our DFT code's and VASP's mean charges of an element differed by 0.01 e in the median, and by about 0.3 e at most, in perchlorates, where our DFT code's match a calculation with all the electrons."}, "notes": ["Sites are numbered by element in the order of the structure's list, and are given only where an element's atoms differ by 0.05 e or more.", "A Bader charge is not an oxidation state: in a salt it's usually smaller, and in an alloy it also counts how the atoms share the space.", "Our own script averages the atoms' charges, and gives any maximum of the density on a bond between two like atoms of a non-metal or metalloid to those atoms.", "The values leave out spin–orbit coupling.", "The remaining notes are on the crystal's structure and ground state.", "The ground state's moments on neptunium are the spins alone, without the orbital moments that spin–orbit coupling brings. The real moments on neptunium, and their order, may be quite different, or they may vanish.", "With spin–orbit coupling a gap in r²SCAN+U is usually too narrow, so it needn't be nearer the real one than the gap without.", "r²SCAN+U can choose the wrong magnetic order, or give one to a crystal that really has none.", "With a U, an order of the f orbitals can distort a crystal far more than it really does."], "caution": "The crystal's structure or ground state is in some doubt; see the notes after the results.", "structure": {"cell": {"a": 6.306, "c": 7.75}, "sites": [["Cs", "1a", 0, 0, 0], ["Cs", "1b", "1/3", "2/3", 0.3422], ["Cs", "1c", "2/3", "1/3", 0.657], ["Sr", "1a", 0, 0, 0.4963], ["Np", "1b", "1/3", "2/3", 0.8458], ["Np", "1c", "2/3", "1/3", 0.1565], ["O", "3d", 0.1872, 0.8128, 0.6978], ["O", "3d", 0.4944, 0.5056, 0.9963], ["O", "3d", 0.8142, 0.1858, 0.3031]], "relaxed_in": "r²SCAN+U (U = 1 eV on Np)", "starting_structure": "a calculated one from the Alexandria database"}, "values": {"mean_charges_e": {"Cs": 0.85, "Sr": 1.66, "Np": 2.85, "O": -1.1}, "charges_of_unlike_sites_e": {"Np1": 2.91, "Np2": 2.79, "O1": -1.07, "O2": -1.1, "O3": -1.13}, "mean_basin_volumes_Å3": {"Cs": 29.7, "Sr": 17.2, "Np": 13.9, "O": 14.7}}, "ground_state": {"method": "r²SCAN+U", "program": "our DFT code", "energy_above_hull_meV_per_atom": 83, "magnetic_order": "ferromagnetic", "kind_of_order_is_decided_in_this_method": false}, "notes_on_the_results": {"notes": ["The remaining notes are on the crystal's structure and ground state.", "The crystal's relaxation began in space group P-3m1 with 15 atoms in the primitive cell, and didn't keep that symmetry.", "The magnetic order is undecided, since the lowest states are too close to rank with confidence."]}, "run_times": {"this_property": ["Our DFT code, r²SCAN+U single point with Bader charges (15 atoms, 144 k-points, spin-polarised): 74 s on 4 vCPUs (Intel Xeon)."]}}